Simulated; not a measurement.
{"formula": "Ti3CoIr2", "space_group": "P4/mmm", "property": "Mössbauer parameters", "of": {"nucleus": "193Ir"}, "method": {"name": "r²SCAN", "program": "dft", "known_error": "These runs use the DFT code's usual PAW data, as the ground state did."}, "notes": ["The hyperfine field rests on the calculated magnetic order, leaves out its orbital and dipolar parts, which can be as large, and isn't given as a value. It has hardly been tested at this nucleus, and may be several times off.", "Spin–orbit coupling is left out, which can move the gradients at and beside Ir. In our tests it moved some heavy elements' by next to nothing, and Bi's in Bi₂Se₃ by over half.", "The gradients are those of the magnetic state, whose order, uneven filling of the orbitals or slight distortion can give a site a gradient or an asymmetry that the structure's symmetry forbids.", "The remaining notes are on the crystal's structure and ground state.", "r²SCAN puts the magnetic metals Cr, Fe and Co too low in energy beside many of their compounds, so one that has been made can seem unstable, most of all where that element is among its competing phases.", "r²SCAN can give a metal moments that are too large, or that the real one lacks, and can choose the wrong order."], "caution": "The crystal's structure or ground state is in some doubt; see the notes after the results.", "values": {"sites": {"Ir": {"isomer_shift_mm_per_s": 1.33, "quadrupole_splitting_mm_per_s": -0.2, "Vzz_1e21_V_per_m2": -1.3, "asymmetry": 0, "Vzz_axis": "along c", "contact_hyperfine_field_T": null}}}, "structure": {"cell": {"a": 2.97, "c": 9.778}, "sites": [["Ti", "1a", 0, 0, 0], ["Ti", "2g", 0, 0, 0.3457], ["Co", "1d", 0.5, 0.5, 0.5], ["Ir", "2h", 0.5, 0.5, 0.1786]], "relaxed_in": "r²SCAN", "starting_structure": "a calculated one from the Alexandria database"}, "ground_state": {"method": "r²SCAN", "program": "dft", "energy_above_hull_meV_per_atom": 47, "magnetic_order": "ferromagnetic", "kind_of_order_is_decided_in_this_method": false}, "notes_on_the_results": {"notes": ["The parameters are for atoms at rest. Velocities are for the γ ray of 73 keV. The splitting has the sign of eQVzz, for the ground level's tabulated quadrupole moment Q of +751 mb (Stone, IAEA, INDC(NDS)-0833, 2021).", "At Ir, a coarser mesh of k-points changes the quadrupole splitting by 0.02 mm/s.", "At Ir the calculation gives a contact hyperfine field of +15.7 T, counted as positive along the crystal's net spin moment.", "By Löwdin's projections in the DFT code, Ir's d orbitals hold 7.99 electrons, and dxy + dx²−y² − (dxz + dyz)/2 − dz² is −0.06, with z along the axis of Vzz. These counts move charge from anions to cations, so they compare only between sites with like neighbours, and to about 0.03 electron. A positive imbalance makes Vzz more positive, but uneven p orbitals, which aren't counted, often outweigh it.", "The isomer shift is against Ir metal, from the density at the nucleus by a straight line that is fitted to the measured shifts of 7 sites. So few sites make the known error itself unsure, and five of them are complex ions, which we calculated in salts of our own choice.", "The remaining notes are on the crystal's structure and ground state.", "The magnetic order is undecided, since the lowest states are too close to rank with confidence."]}, "run_times": {"this_property": ["r²SCAN single point with electric field gradients (6 atoms, 4,704 k-points, spin-polarised): 2.2 min on 4 vCPUs (Intel Xeon).", "r²SCAN single point with electric field gradients on a coarser k-mesh as a check (6 atoms, 2,250 k-points, spin-polarised): 3.2 min on 4 vCPUs (Intel Xeon).", "r²SCAN single point (6 atoms, 1,152 k-points, spin-polarised): 84 s on 4 vCPUs (AMD EPYC).", "Together these used 27 vCPU-minutes."]}}